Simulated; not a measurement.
{"formula": "La2Sn", "space_group": "I4/mmm", "property": "optical response and colour of a metal", "method": {"name": "r²SCAN", "program": "dft", "known_error": "In our tests on 21 metals, its reflectance near 633 nm missed the measured one by 4 percentage points in the median, but by 19 to 28 in copper, TiN and AuAl₂, and in an earlier test by 38 in VN."}, "notes": ["The spectrum is that of independent particles, without local fields or spin–orbit coupling. The free electrons' damping isn't calculated, but taken as 0.1 eV. The transitions between bands are smeared by 0.1 eV, and their lifetimes, which would smooth peaks and dips, are left out.", "A reflectance is a flat surface's at normal incidence, and the colour is that of its mirror reflection in daylight. They and ε are means over polarisations. The film is free-standing and has that mean ε, and the sunlight is AM1.5G. The sphere is far smaller than the wavelength, and a value for a range is a mean over photon energy. The dip is the lowest clear local minimum from 390 to 750 nm, and its place is only rough.", "The lowest plasmon is taken as the first energy at which ε₁ rises through zero with an ε₂ under 2, or under 5 if that zero is sharp. The strongest peak of energy loss can lie far higher. Over 8 eV ε₁ often grazes zero, so the plasmon can be many eV wide, and another zero could have counted. Its energy hasn't been tested against measurement.", "The remaining notes are on the crystal's structure and ground state.", "r²SCAN can give a metal moments that are too large, or that the real one lacks, and can choose the wrong order."], "caution": "Some of these results are doubtful; see the notes after them.", "structure": {"cell": {"a": 4.313, "c": 10.318}, "sites": [["La", "4e", 0, 0, 0.3495], ["Sn", "2a", 0, 0, 0]], "relaxed_in": "r²SCAN", "starting_structure": "a calculated one from the Alexandria database"}, "values": {"unscreened_plasma_energy_of_free_electrons_eV": 2.06, "polarisation_of_plasmon_and_onset": "across c", "lowest_plasmon_eV": 9.6, "interband_onset_eV": null, "reflectance_percent": {"450 nm": 57, "550 nm": 54, "633 nm": 55, "650 nm": 55}, "permittivity_at_633_nm": {"ε1": 2.9, "ε2": 23}, "dip_in_reflectance": {"wavelength_nm": 510, "reflectance_percent": 53}, "interband_ε2": {"0.5 eV": 42, "0.75 eV": 43, "1 eV": 34, "1.25 eV": 31, "1.5 eV": 25, "2 eV": 22, "3 eV": 17, "5 eV": 5.7}, "colour_CIELAB": {"L*": 79, "a*": 2, "b*": -2, "C*": 3}, "sunlight_absorbed_by_an_opaque_piece_percent": 44, "daylight_through_a_10_nm_film_percent": 21, "width_of_hyperbolic_range_eV": null, "absorption_of_a_small_sphere_in_water_um2_per_um3": {"400 to 700 nm": 13, "700 to 1350 nm": 4.6}, "mean_interband_ε2_from_800_to_2500_nm": 35}, "ground_state": {"method": "r²SCAN", "program": "dft", "energy_above_hull_meV_per_atom": 47, "magnetic_order": "antiferromagnetic"}, "notes_on_the_results": {"notes": ["The free electrons' plasma energy is 2.06 eV (2.2 across c and 1.8 along c). The plasmon is given for light polarised across c, where the crystal conducts best. That polarisation's ε₁ first rises through zero at 0.31 eV, but with an ε₂ of 54 that is too damped to count as a plasmon. The lowest zero that is sharp, or has little loss, is the plasmon at 9.60 eV.", "Up to 8 eV, the mean ε₂ of the transitions between bands has a local peak of 6.2 at 5.8 eV. For light polarised across c, the ε₂ of the transitions between bands is already over 1 at 0.3 eV, the lowest energy that is looked at, so no onset is given. A clear window, in which it stays under 1 just above the plasmon, is looked for only where the plasmon lies under 5 eV.", "At 633 nm, by axis, ε is −0.58 + 22i across c and 9.8 + 24i along c. Depending on the polarisation, the reflectance runs from 52 to 57%, a contrast of 4 points by the unrounded values.", "The absorption of a small sphere of it in water has no strong, clear peak between 0.5 and 5 eV, but rises to 91 μm² per μm³ by 5 eV. The sphere's plasmon needs ε₁ near −3.5 and a small ε₂.", "From 1.86 eV to 2.74 eV, ε₁ is negative for one polarisation and positive for another, and that is the widest of several such stretches. But to count as hyperbolic it has to be larger in size than ε₂ in both, and no such range is 0.05 eV wide. Within that stretch it comes nearest at 2.60 eV, where ε is −2.2 + 17i across c and 4.2 + 26i along c.", "These are the figures of the magnetic order that is given, and can change much with that order. The plasma energy and colour can be far off if the moments are false. Its magnetic order, with its orbitals, has less symmetry than the structure, and so adds to any difference between polarisations. Domains, or warmth, would average that part out. r²SCAN misplaces the f levels of La, so the transitions from or to them are unreliable.", "The order of its spins splits polarisations that the structure makes alike, so its contrast between polarisations and any hyperbolic range may owe something to that order, and aren't given as values.", "The remaining notes are on the crystal's structure and ground state.", "Another structure of this formula, one from Alexandria in space group Pnma, lies 46 meV per atom below the crystal.", "In its magnetic order, a distortion strains the crystal by up to 0.4%, which is averaged out in the structure that is given."]}, "run_times": {"this_property": ["r²SCAN single point with independent-particle optics (6 atoms, 1,152 k-points, 576-point k-mesh for the optics, 137 bands, k·p interpolation between the k-points, spin-polarised): 3.9 min on 16 vCPUs (Intel Xeon)."]}}